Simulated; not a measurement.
{"title": "Further dissociation, on bare Ru(0001): first CoCp(CO)₂ dissociates at its bond to CO; and in this step the fragment gives CO to the face", "sort": "further dissociation", "process": "Steps of this sort occur in chemical vapour and atomic layer deposition. These molecules and this surface are one of many combinations that were calculated for comparison, and need not be a working process.", "equation": "Co(C₅H₅)(CO)* → Co(C₅H₅)* + CO*", "notation": "A star marks what is bound to the surface. Cp is cyclopentadienyl and CO is carbonyl.", "surface": "bare Ru(0001), carrying the product of CoCp(CO)₂ → Co(C₅H₅)(CO)* + CO*. Its Co atom is bonded to three Ru of the face's own", "molecules": ["CoCp(CO)₂, dicarbonyl(cyclopentadienyl)cobalt"], "series": [{"series": "on several surfaces: first CoCp(CO)₂ dissociates at its bond to CO; and in this step the fragment gives CO to the face", "what_changes": "the surface", "here": "bare Ru(0001)"}, {"series": "on bare Ru(0001): CoCp(CO)₂ loses one CO after another, the first as it arrives from the gas", "what_changes": "the number of ligands already lost", "here": 1}], "method": {"slab": "The slab was cut from the bulk crystal, with 4 atomic layers. The lowest 2 are held at the bulk's places. The cell has r²SCAN+rVV10's own lattice constants. For this record DFT relaxed all but the 32 held atoms of the slab's 79 (CoRu₆₄C₇H₅O₂), in a periodic cell of 10.79 by 10.79 Å at 120° (1.01 nm²) that is 22.5 Å high.", "dft": "Plane-wave PAW DFT in our DFT code, with a cutoff of 540 eV (around which the plane waves fade out), a 3×3 mesh of k-points shifted from Γ by 0.5 and 0.5 of a step, Gaussian smearing of 0.2 eV and a dipole correction. Structures were converged on r²SCAN+rVV10's own forces, to 0.03 eV/Å unless a doubt says otherwise, by our optimiser, in which a learned potential only chooses the next point. Each energy is then a single point with a search for lower electronic states, magnetic ones included. The values in rev-vdW-DF2 and RPBE are such single points on r²SCAN+rVV10's structures, and not those methods' own minima or saddles. RPBE has no dispersion term, so can put a state that dispersion binds, as it does a large adsorbed molecule, far too high.", "search": "Paths were searched with the potential PET-MAD (PET-MAD-S 1.6, learned from r²SCAN without spin), with D3(BJ) added. From 3 choices of reacting atoms it relaxed 191 poses with the bonds half made, tried to climb from 3 of them to saddles, and drove the bonds from 20 other starts, and found 18 paths, repeats included. The choices were of these sorts: towards a Ru atom bonded to one C, one Co and nine Ru; towards a Ru atom bonded to one C, one O and nine Ru. A second learned potential made 115 further searches for saddles. 4 of the lowest paths were then tried in DFT. The record gives one that runs downhill from the gas if there is one, and otherwise the lowest, preferring those without side reactions. Each saddle has a negative curvature in DFT, and was followed down on both sides. A lower path, or another reaction altogether, may exist.", "zero_point_terms": "They are harmonic, from the vibrations of 6 atoms at and around the reacting bonds, with all the others held. Each is for r²SCAN+rVV10's own states, and needn't suit a method whose value is between others.", "warnings": "The optimiser's points go through the program's interface for dynamics, which can warn of a trajectory's energy whenever the search jumps to an unrelated structure. A real change of electronic state at a given structure shows against its single point, and is then listed as a doubt."}, "known_errors": ["This sort of step hasn't been checked against measurements. Where 17 of our saddles' energies from the gas were set against experiments, mostly for small molecules on silicon and metals, r²SCAN+rVV10 was off by 0.38 eV on average (70% of their mean size), and too low in 16. On the same structures the error was 0.30 eV (55%) in rev-vdW-DF2, 0.28 eV (51%) in RPBE.", "In 97 random steps of this kind, searched with one potential, a second search with twice the tries found a path more than 0.1 eV lower, or one with no barrier, in 16, where barriers averaged 0.9 eV. Three slower ones hadn't ended, and neither search can find a mechanism that wasn't among its routes.", "On our structures, mostly of non-metals, VASP's single points repeated 133 of r²SCAN+rVV10's barriers to 0.008 eV on average (1% of their mean size), and 159 reaction energies to 0.012 eV (1%). A finer k-mesh moved such values by under 0.01 eV on average (under 1%), and by 0.17 eV at most.", "Energies are electronic ones, extrapolated to no smearing, with no zero-point, thermal or entropy terms and no spin–orbit coupling. They hold for this slab and coverage, and the slab's size wasn't varied for this case."], "doubts": ["Some of these results are doubtful; see the notes after them."], "reacting_bonds": {"site_and_mechanism": "towards a Ru atom bonded to one C, one Co and nine Ru", "bonds_to_break": ["Co65–C76"]}, "outcome": "One saddle was found on the path.", "values": [{"quantity": "barrier", "definition": "The energy of the saddle less that of the surface before the step.", "eV": {"r²SCAN+rVV10": 0.4, "rev-vdW-DF2": 0.39, "RPBE": 0.33}, "agreement": "The slab's 2 methods with dispersion span 0.01 eV, or 3% of r²SCAN+rVV10's value.", "zero_point_term_to_add_eV": {"r²SCAN+rVV10": 0.0}}, {"quantity": "reverse barrier", "definition": "The energy of the saddle less that of the path's end.", "eV": {"r²SCAN+rVV10": 0.11, "rev-vdW-DF2": 0.17, "RPBE": 0.12}, "agreement": "The slab's 2 methods with dispersion span 0.06 eV, or 55% of r²SCAN+rVV10's value.", "zero_point_term_to_add_eV": {"r²SCAN+rVV10": -0.01}}, {"quantity": "reaction energy", "definition": "The energy of the path's end less that of the surface before the step. It's negative where the step releases energy. The product is the minimum in which this path ends, and may not be the lowest.", "eV": {"r²SCAN+rVV10": 0.29, "rev-vdW-DF2": 0.22, "RPBE": 0.21}, "agreement": "The slab's 2 methods with dispersion agree on the sign, and span 0.07 eV, or 24% of r²SCAN+rVV10's value. RPBE, without dispersion, has the same sign as r²SCAN+rVV10.", "zero_point_term_to_add_eV": {"r²SCAN+rVV10": 0.0}}, {"quantity": "reaction energy to the lowest product found", "definition": "The same equation's energy, to the lowest product of a separate search over sites and conformers, which a learned potential proposed and DFT relaxed. No path to that product was calculated. This case's series take this value. Its route or site, before it relaxed: towards a Ru atom bonded to one C, one O and nine Ru. In it Co65 is bonded to C67, C70, C69, C68, C66, Ru61, Ru49 and Ru50; C76 is bonded to O77 and Ru51.", "eV": {"r²SCAN+rVV10": 0.05, "rev-vdW-DF2": 0.03, "RPBE": -0.17}, "agreement": "The slab's 2 methods with dispersion agree on the sign, and span 0.02 eV. RPBE, without dispersion, has the opposite sign to r²SCAN+rVV10."}], "rate_constants": {"about": "log₁₀ of rates in s⁻¹ over one saddle at one site, by harmonic transition-state theory. Each takes its method's energies, and r²SCAN+rVV10's quantum vibrations of the atoms that the zero-point terms cover, with those under 50 cm⁻¹ raised to that. The spread is that of the methods with dispersion. It isn't the whole error, since tunnelling, other paths, anharmonic motion and the other atoms' entropy are left out. None is given where a barrier is too low for the theory, or from a molecule that the method binds by under 3kT. They haven't been checked against measurements, and aren't rates of growth or etching.", "tables": [{"of": "From the surface before the step over the saddle.", "rates": [{"celsius": 100, "log10_per_second": {"r²SCAN+rVV10": 7.5, "rev-vdW-DF2": 7.7, "RPBE": 8.5}, "spread_in_decades": 0.2}, {"celsius": 200, "log10_per_second": {"r²SCAN+rVV10": 8.7, "rev-vdW-DF2": 8.8, "RPBE": 9.5}, "spread_in_decades": 0.1}, {"celsius": 300, "log10_per_second": {"r²SCAN+rVV10": 9.5, "rev-vdW-DF2": 9.6, "RPBE": 10.1}, "spread_in_decades": 0.1}, {"celsius": 400, "log10_per_second": {"r²SCAN+rVV10": 10.0, "rev-vdW-DF2": 10.1, "RPBE": 10.6}, "spread_in_decades": 0.1}]}, {"of": "Backwards from the path's end over the saddle.", "rates": [{"celsius": 100, "log10_per_second": {"r²SCAN+rVV10": 10.8, "rev-vdW-DF2": 10.1, "RPBE": 10.8}, "spread_in_decades": 0.7}, {"celsius": 200, "log10_per_second": {"r²SCAN+rVV10": 11.2, "rev-vdW-DF2": 10.5, "RPBE": 11.1}, "spread_in_decades": 0.7}, {"celsius": 300, "log10_per_second": {"r²SCAN+rVV10": 11.4, "rev-vdW-DF2": 10.9, "RPBE": 11.3}, "spread_in_decades": 0.5}, {"celsius": 400, "log10_per_second": {"r²SCAN+rVV10": 11.5, "rev-vdW-DF2": 11.1, "RPBE": 11.5}, "spread_in_decades": 0.4}]}]}, "notes": ["In rev-vdW-DF2 the atoms' moments differ much from r²SCAN+rVV10's in the saddle.", "In RPBE the atoms' moments differ much from r²SCAN+rVV10's in the saddle."], "states": {"about": "All of these are r²SCAN+rVV10's, unless a key names another method. An atom's number is its place in the cell, and a bonded neighbour is any atom within about 1.3 times the sum of the covalent radii, which at a saddle can be a mere contact. Energies count from the surface before the step, with any arriving gas far away. An imaginary wavenumber is from DFT's curvature along a direction that the optimiser's model gave, so its size is a lower limit. Stiff vibrations are the harmonic ones above 1300 cm⁻¹, of the atoms around the reacting bonds alone. Atoms' moments are Hirshfeld's. A d band's centre is taken from 10 eV below the Fermi level to 5 eV above. The dipole is the whole cell's, and is positive where its positive end is on top.", "in_order": [{"state": "the surface before the step", "is": "a minimum", "energy_eV": 0.0, "lengths_Å": {"Co65–C76": 1.79}, "stiff_vibrations_per_cm": [1477], "bonded_neighbours_Å": {"Co65": "C76 1.79, C66 2.05, C70 2.05, C67 2.07, C69 2.08, C68 2.09, Ru50 2.48, Ru62 2.60, Ru51 2.60", "C76": "O77 1.24, Co65 1.79, Ru51 2.16, Ru62 2.27, Ru63 2.28"}, "bader_charges_e": {"Co65": 0.52, "C76": 0.43}, "work_function_eV": 4.57, "d_band_centres_from_the_fermi_level_eV": {"Co65": -1.49}, "dipole_e_Å": 0.33}, {"state": "the path's start", "is": "a minimum", "energy_eV": 0.0, "lengths_Å": {"Co65–C76": 1.79}}, {"state": "the saddle", "is": "a saddle", "energy_eV": 0.4, "lengths_Å": {"Co65–C76": 2.29}, "imaginary_wavenumber_per_cm": 79, "stiff_vibrations_per_cm": [1893], "bonded_neighbours_Å": {"Co65": "C68 2.07, C69 2.08, C70 2.09, C67 2.09, C66 2.10, C76 2.29, Ru62 2.39, Ru50 2.41, Ru51 2.62", "C76": "O77 1.17, Ru51 1.88, Co65 2.29"}, "bader_charges_e": {"Co65": 0.48, "C76": 0.82}, "moments_muB": {"cell": 0.92, "Co65": 0.91, "C76": -0.01}, "work_function_eV": 4.67, "dipole_e_Å": 0.28, "other_bonds_since_the_reactants": "Ru62–C76, Ru63–C76 and Ru63–O77 parted"}, {"state": "the path's end", "is": "a minimum", "energy_eV": 0.29, "lengths_Å": {"Co65–C76": 2.99}, "stiff_vibrations_per_cm": [1931], "bonded_neighbours_Å": {"Co65": "C68 2.06, C69 2.07, C70 2.07, C67 2.08, C66 2.08, Ru50 2.33, Ru62 2.33, Ru51 2.74", "C76": "O77 1.16, Ru51 1.87"}, "bader_charges_e": {"Co65": 0.4, "C76": 0.85}, "work_function_eV": 4.82, "dipole_e_Å": 0.2, "other_bonds_since_the_reactants": "Ru57–C78 and Ru60–C78 formed, and Ru62–C76, Ru63–C76 and Ru63–O77 parted"}]}, "structures": {"about": "Positions in Å of the reacting groups and the atoms that hold them, with the vacuum along +z. The slab is periodic in its plane, so two bonded atoms may be printed a cell apart. The minima and saddles are r²SCAN+rVV10's.", "the path's start": "Ru51 -1.32 5.41 12.35; Ru62 -2.70 3.08 12.36; Ru63 -4.08 5.47 12.32; Co65 -1.19 3.77 14.36; C76 -2.64 4.72 13.92; O77 -3.62 5.28 14.44", "the saddle": "Ru51 -1.36 5.45 12.47; Ru62 -2.80 3.07 12.32; Ru63 -4.08 5.47 12.30; Co65 -1.37 3.49 14.20; C76 -1.62 5.77 14.31; O77 -1.81 6.31 15.33", "the path's end": "Ru51 -1.35 5.46 12.50; Ru62 -2.81 3.07 12.32; Ru63 -4.08 5.47 12.30; Co65 -1.35 3.26 14.13; C76 -1.41 6.26 14.19; O77 -1.47 6.70 15.26"}, "notes_on_the_results": {"doubts": ["The single point of the lowest product has a force of 0.16 eV/Å, where the run that made its structure had 0.02. That run had no spin, and the single point has moments.", "The single point of the saddle has a force of 0.52 eV/Å, where the run that made its structure had 0.02. That run had no spin, and the single point has moments."]}, "run_times": ["search for the lowest product with the learned potential PET-MAD and D3(BJ), 2 runs (79 atoms): 226 to 567 s each on 16 vCPUs (AMD EPYC, Intel Xeon).", "first guesses at the step's saddles with the learned potential PET-MAD and D3(BJ), 2 runs (79 atoms): 217 to 620 s each on 16 vCPUs (AMD EPYC, Intel Xeon).", "relaxations with a learned potential, and not DFT, 2 runs (79 atoms): 12 to 48 s each on one shared H100.", "checks of the proposed structures with the learned potential PET-MAD and D3(BJ), 3 runs (79 atoms): 17 to 59 s each on 8 vCPUs (AMD EPYC, Intel Xeon).", "r²SCAN+rVV10 relaxation in our DFT code, with the learned potential PET-MAD choosing the steps, 10 runs (64 to 79 atoms): 93 to 446 s each on 16 vCPUs (AMD EPYC).", "r²SCAN+rVV10 single point in our DFT code, with a search for lower electronic states, 13 runs (64 to 79 atoms): 446 to 3,018 s each on 16 vCPUs (AMD EPYC, Intel Xeon).", "r²SCAN+rVV10 relaxation of a molecule in our DFT code, with the learned potential PET-MAD choosing the steps, 2 runs (15 atoms): 43 to 126 s each on 8 vCPUs (AMD EPYC).", "r²SCAN+rVV10 single point of a molecule in our DFT code, with a search for lower electronic states (15 atoms): 55 s on 8 vCPUs (AMD EPYC).", "search for the step's paths with the learned potential PET-MAD and D3(BJ) (79 atoms): 2,667 s on 16 vCPUs (AMD EPYC).", "searches for saddles and their ends with a learned potential, and not DFT, 3 runs (79 atoms): 2 to 33 s each on one shared H100.", "turning groups about their bonds, with no energies: 2 s on 4 vCPUs (Intel Xeon).", "r²SCAN+rVV10 search for saddles and their ends in our DFT code, with the learned potential PET-MAD choosing the steps (79 atoms): 2,425 s on 16 vCPUs (AMD EPYC).", "rev-vdW-DF2 single point in our DFT code, with a search for lower electronic states, 2 runs (79 atoms): 259 to 260 s each on 16 vCPUs (AMD EPYC, Intel Xeon).", "RPBE single point in our DFT code, with a search for lower electronic states, 2 runs (79 atoms): 235 to 282 s each on 16 vCPUs (AMD EPYC).", "rev-vdW-DF2 single points on 2 structures in our DFT code, with a search for lower electronic states (79 atoms): 506 s on 16 vCPUs (AMD EPYC).", "RPBE single points on 2 structures in our DFT code, with a search for lower electronic states (79 atoms): 723 s on 16 vCPUs (Intel Xeon).", "r²SCAN+rVV10 force constants by finite differences in our DFT code, 3 runs (79 atoms): 1,170 to 2,975 s each on 16 vCPUs (AMD EPYC, Intel Xeon, Intel Xeon 6975P-C)."]}